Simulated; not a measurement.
{"formula": "Gd2WO6", "space_group": "C2/c", "property": "orbital make-up of the electronic states", "method": {"name": "r²SCAN, with Löwdin's projections of the states", "program": "our DFT code", "known_error": "In our tests on 61 crystals, our DFT code and VASP agreed within 0.05 eV on a centre and 1 point on a share nine times in ten, but another choice of orbitals often changes a share by 10 to 60% of itself, and typically moves a centre by 0.1 eV, or by 0.3 for an early metal's d and 0.7 for a metal's p."}, "notes": ["Our DFT code projects the states on free atoms' orbitals, made orthogonal by Löwdin's method, and our own script averages over energy, so counts and shares are approximate.", "A shell's centre is the mean energy of the middle 80% of its filled states, over all its element's atoms, and its marks are the means around their 10% and 90% points. Its count includes its share of the bonds, so a formally empty shell has one too.", "What a shell has below the lowest energy that is counted, as in the 2s bands of N, O and F, is left out, so its count can be short.", "r²SCAN puts Gd's filled 4f states about 3 eV too high, and its empty ones too low.", "Energies are from the valence-band top, and states are counted down to −12 eV. A shell may have gaps between its marks, so its centre is a mean and needn't be a level. Weight in a distant band can pull a mark far out, and the centre too.", "The shares of the highest filled and the lowest empty state are means over any states that are degenerate with them. Those within 0.3 eV can differ, since a flatter band nearby can outweigh that state.", "The rest of the states lies in shells that aren't named, such as most elements' outer s, or in no orbital, as between the atoms. Most metals' empty p shells aren't projected on, so their neighbours' counts and shares take in part of that weight.", "The d shell of Gd is wide enough to take in part of the neighbours' states, so its weight in the filled states can be too high.", "These states are calculated without spin–orbit coupling, which would split Gd 4f and W 5d.", "The remaining notes are on the crystal's structure and ground state.", "In a wide-gap oxide of Ti, V, Nb, Ta, Mo or W, the gap in r²SCAN is typically 0 to 15% below the measured edge of absorption, by our tests.", "r²SCAN can choose the wrong magnetic order, or give one to a crystal that really has none."], "caution": "The crystal's structure or ground state is in some doubt; see the notes after the results.", "values": {"filled_shells": {"Gd 5d": {"electrons_per_atom": 1.1, "centre_eV": -2.99, "lower_mark_eV": -5.2, "upper_mark_eV": -1.1}, "Gd 4f": {"electrons_per_atom": 7.1, "centre_eV": -2.47, "lower_mark_eV": -3.1, "upper_mark_eV": -1.6}, "W 5d": {"electrons_per_atom": 3.1, "centre_eV": -4.94, "lower_mark_eV": -5.6, "upper_mark_eV": -3.5}, "O 2p": {"electrons_per_atom": 4.8, "centre_eV": -2.74, "lower_mark_eV": -5.1, "upper_mark_eV": -0.9}}, "shares_within_0.3_eV_of_the_valence_band_top_percent": {"O 2p": 82, "Gd 4f": 11, "Gd 5d": 5, "the rest": 2}, "shares_within_0.3_eV_of_the_conduction_band_bottom_percent": {"W 5d": 59, "O 2p": 25, "Gd 5d": 8, "Gd 4f": 4, "the rest": 4}, "shares_of_the_highest_filled_state_percent": {"O 2p": 87, "Gd 4f": 8, "Gd 5d": 3, "the rest": 2}, "shares_of_the_lowest_empty_state_percent": {"W 5d": 60, "O 2p": 23, "Gd 5d": 13, "Gd 4f": 2, "the rest": 3}}, "structure": {"cell": {"a": 16.426, "b": 11.174, "c": 5.424, "beta": 107.65}, "sites": [["Gd", "4e", 0, 0.1082, 0.25], ["Gd", "4e", 0, 0.6332, 0.25], ["Gd", "8f", 0.1715, 0.1155, 0.884], ["W", "8f", 0.1533, 0.3544, 0.4366], ["O", "8f", 0.0761, 0.238, 0.5804], ["O", "8f", 0.0802, 0.4658, 0.4826], ["O", "8f", 0.092, 0.0161, 0.0784], ["O", "8f", 0.1044, 0.2797, 0.1272], ["O", "8f", 0.2306, 0.295, 0.7328], ["O", "8f", 0.2328, 0.4478, 0.3604]], "relaxed_in": "r²SCAN", "starting_structure": "a calculated one from the Open Quantum Materials Database"}, "ground_state": {"method": "r²SCAN", "program": "our DFT code", "energy_above_hull_meV_per_atom": 0, "magnetic_order": "antiferromagnetic", "kind_of_order_is_decided_in_this_method": false}, "notes_on_the_results": {"notes": ["The remaining notes are on the crystal's structure and ground state.", "The magnetic order is undecided, since the lowest states are too close to rank with confidence."]}, "run_times": {"this_property": ["Our DFT code, r²SCAN single point with density of states (36 atoms, 45 k-points, 396-point k-mesh for the density of states, spin-polarised): 11 min on 16 vCPUs (AMD EPYC)."]}}